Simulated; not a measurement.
{"series": "GaN with 16 X on cation sites and 8 Nb on cation sites, in a cell of 48 formula units, stress-free", "what_changes": "the element X", "about": "These values are gathered from the members' own records, and the series may have further members that aren't given here. A pair of members is compared in the methods that have both. The methods disagree on it if two put it in opposite orders, each by more than any stated margin, and it's otherwise too close to tell if one is within that margin. Signs are counted likewise. A percentage is null where the mean size is within the margin. Agreement between methods doesn't show that they're right.", "quantities": [{"quantity": "the rock salt phase's energy over the wurtzite phase's, in meV per formula unit", "methods_and_checks": ["DFT, from structures that the learned potential PET-MAD proposed. Each semilocal functional has its own relaxations, and any other method is a single point on those of r²SCAN+rVV10. Rock salt's cations are always quasi-random. The nearest checks against measurements follow, for r²SCAN+rVV10. The dopant's share past which rock salt is lower than wurtzite, against where it first appears in films: 33% off on 4 values (mark 25%). This missed our marks. It's 49% against 35 to 40% in AlScN, 37% against 58% in ZnMgO, and 19% against 30% in AlCrN."], "members": [{"member": "Mg", "r²SCAN+rVV10": 225.3, "r²SCAN": 277.3, "PBEsol": 198.5, "LDA": 182.8, "HSE06": 276.4}, {"member": "Ca", "note": "Its own record lists a doubt. In r²SCAN, the rock salt phase distorted past our own limit of 0.40 Å rms.", "r²SCAN+rVV10": 105.9, "PBEsol": 96.9, "LDA": 84.3, "HSE06": 163.0}, {"member": "Zn", "r²SCAN+rVV10": 478.5, "r²SCAN": 532.6, "PBEsol": 462.2, "LDA": 466.5, "HSE06": 529.1}], "agreement": {"margin": 2.0, "all methods": {"on_each_member's_sign": {"agree": 3, "disagree": 0}, "on_each_pair's_order": {"agree": 3, "disagree": 0}}, "PBEsol against r²SCAN+rVV10": {"on_each_member's_sign": {"agree": 3, "disagree": 0}, "on_each_pair's_order": {"agree": 3, "disagree": 0}, "mean_difference": -17.4, "mean_absolute_difference_as_percent_of_the_mean_size": 6.4, "mean_absolute_difference_in_changes_between_members_as_percent_of_their_mean_size": 4.8}, "LDA against r²SCAN+rVV10": {"on_each_member's_sign": {"agree": 3, "disagree": 0}, "on_each_pair's_order": {"agree": 3, "disagree": 0}, "mean_difference": -25.4, "mean_absolute_difference_as_percent_of_the_mean_size": 9.4, "mean_absolute_difference_in_changes_between_members_as_percent_of_their_mean_size": 8.2}, "HSE06 against r²SCAN+rVV10": {"on_each_member's_sign": {"agree": 3, "disagree": 0}, "on_each_pair's_order": {"agree": 3, "disagree": 0}, "mean_difference": 52.9, "mean_absolute_difference_as_percent_of_the_mean_size": 19.6, "mean_absolute_difference_in_changes_between_members_as_percent_of_their_mean_size": 1.7}, "r²SCAN against r²SCAN+rVV10": {"on_each_member's_sign": {"agree": 2, "disagree": 0}, "on_each_pair's_order": {"agree": 1, "disagree": 0}, "mean_difference": 53.1, "mean_absolute_difference_as_percent_of_the_mean_size": 15.1, "mean_absolute_difference_in_changes_between_members_as_percent_of_their_mean_size": 0.8}}}, {"quantity": "the wurtzite phase's gap, in eV", "methods_and_checks": ["DFT, from structures that the learned potential PET-MAD proposed. Each semilocal functional has its own relaxations, and any other method is a single point on those of r²SCAN+rVV10. The gap counts a defect's level. The nearest checks against measurements follow. The HSE06 gap, against AlScN, AlBN, AlYN and ZnMgO films: 12% off on 13 values (mark 10%); the changes are 39% off; 7 of 8 go the right way. This missed our marks."], "members": [{"member": "Mg", "r²SCAN+rVV10": 1.52, "r²SCAN": 1.54, "PBEsol": 1.27, "LDA": 1.22, "HSE06": 2.31}, {"member": "Ca", "r²SCAN+rVV10": 1.33, "r²SCAN": 1.33, "PBEsol": 1.04, "LDA": 1.34, "HSE06": 2.05}, {"member": "Zn", "r²SCAN+rVV10": 1.0, "r²SCAN": 1.03, "PBEsol": 0.8, "LDA": 0.73, "HSE06": 1.79}], "agreement": {"margin": 0.03, "all methods": {"on_each_member's_sign": {"agree": 3, "disagree": 0}, "on_each_pair's_order": {"agree": 2, "disagree": 1}}, "r²SCAN against r²SCAN+rVV10": {"on_each_member's_sign": {"agree": 3, "disagree": 0}, "on_each_pair's_order": {"agree": 3, "disagree": 0}, "mean_difference": 0.0167, "mean_absolute_difference_as_percent_of_the_mean_size": 1.3, "mean_absolute_difference_in_changes_between_members_as_percent_of_their_mean_size": 5.8}, "PBEsol against r²SCAN+rVV10": {"on_each_member's_sign": {"agree": 3, "disagree": 0}, "on_each_pair's_order": {"agree": 3, "disagree": 0}, "mean_difference": -0.247, "mean_absolute_difference_as_percent_of_the_mean_size": 19.2, "mean_absolute_difference_in_changes_between_members_as_percent_of_their_mean_size": 17.3}, "LDA against r²SCAN+rVV10": {"on_each_member's_sign": {"agree": 3, "disagree": 0}, "on_each_pair's_order": {"agree": 2, "disagree": 1}, "mean_difference": -0.187, "mean_absolute_difference_as_percent_of_the_mean_size": 15.1, "mean_absolute_difference_in_changes_between_members_as_percent_of_their_mean_size": 59.6}, "HSE06 against r²SCAN+rVV10": {"on_each_member's_sign": {"agree": 3, "disagree": 0}, "on_each_pair's_order": {"agree": 3, "disagree": 0}, "mean_difference": 0.767, "mean_absolute_difference_as_percent_of_the_mean_size": 59.7, "mean_absolute_difference_in_changes_between_members_as_percent_of_their_mean_size": 13.5}}}, {"quantity": "the barrier to uniform reversal by the layered hexagonal structure, in meV per formula unit", "methods_and_checks": ["DFT, from structures that the learned potential PET-MAD proposed. Each semilocal functional has its own relaxations, and any other method is a single point on those of r²SCAN+rVV10. A barrier is its top over the starting state, so it leaves out the larger climb from any lower structure on the way. Barriers have no measured values. The nearest checks against measurements follow, for r²SCAN+rVV10. The steepest slope of a uniform reversal's energy against its polarisation, in stress-free cells, against alloy films' coercive fields: 4.0 times as large on 9 values (mark 50%). This missed our marks. In clamped AlScN it's 6 times. Films switch by nuclei and moving walls. That slope's relative changes, against those of coercive fields: the changes are 39% off; 12 of 14 go the right way. This met our marks."], "members": [{"member": "Mg", "r²SCAN+rVV10": 116.2, "r²SCAN": 129.4, "PBEsol": 102.5, "LDA": 95.7, "HSE06": 127.1}, {"member": "Ca", "r²SCAN+rVV10": 115.1, "r²SCAN": 128.2, "PBEsol": 96.3, "LDA": 92.7, "HSE06": 129.9}, {"member": "Zn", "r²SCAN+rVV10": 211.9, "r²SCAN": 221.3, "PBEsol": 196.5, "LDA": 200.7, "HSE06": 215.5}], "agreement": {"margin": 2.0, "all methods": {"on_each_member's_sign": {"agree": 3, "disagree": 0}, "on_each_pair's_order": {"agree": 2, "disagree": 1}}, "r²SCAN against r²SCAN+rVV10": {"on_each_member's_sign": {"agree": 3, "disagree": 0}, "on_each_pair's_order": {"agree": 2, "disagree": 0, "too_close_to_tell": 1}, "mean_difference": 11.9, "mean_absolute_difference_as_percent_of_the_mean_size": 8.1, "mean_absolute_difference_in_changes_between_members_as_percent_of_their_mean_size": 3.9}, "PBEsol against r²SCAN+rVV10": {"on_each_member's_sign": {"agree": 3, "disagree": 0}, "on_each_pair's_order": {"agree": 2, "disagree": 0, "too_close_to_tell": 1}, "mean_difference": -16.0, "mean_absolute_difference_as_percent_of_the_mean_size": 10.8, "mean_absolute_difference_in_changes_between_members_as_percent_of_their_mean_size": 5.3}, "LDA against r²SCAN+rVV10": {"on_each_member's_sign": {"agree": 3, "disagree": 0}, "on_each_pair's_order": {"agree": 2, "disagree": 0, "too_close_to_tell": 1}, "mean_difference": -18.0, "mean_absolute_difference_as_percent_of_the_mean_size": 12.2, "mean_absolute_difference_in_changes_between_members_as_percent_of_their_mean_size": 11.6}, "HSE06 against r²SCAN+rVV10": {"on_each_member's_sign": {"agree": 3, "disagree": 0}, "on_each_pair's_order": {"agree": 2, "disagree": 0, "too_close_to_tell": 1}, "mean_difference": 9.77, "mean_absolute_difference_as_percent_of_the_mean_size": 6.6, "mean_absolute_difference_in_changes_between_members_as_percent_of_their_mean_size": 11.6}}}, {"quantity": "the barrier on the lowest free path found, in meV per formula unit", "methods_and_checks": ["DFT, from structures that the learned potential PET-MAD proposed. Each semilocal functional has its own relaxations, and any other method is a single point on those of r²SCAN+rVV10. A barrier is its top over the starting state, so it leaves out the larger climb from any lower structure on the way. On a free path the rows of atoms needn't reverse in step, so its barrier depends on the cell's size. The main method is r²SCAN+rVV10. The other methods have only the saddle that is highest in the main one. Barriers have no measured values. The nearest checks against measurements follow, for r²SCAN+rVV10. The steepest slope of a uniform reversal's energy against its polarisation, in stress-free cells, against alloy films' coercive fields: 4.0 times as large on 9 values (mark 50%). This missed our marks. In clamped AlScN it's 6 times. Films switch by nuclei and moving walls. That slope's relative changes, against those of coercive fields: the changes are 39% off; 12 of 14 go the right way. This met our marks."], "members": [{"member": "Mg", "r²SCAN+rVV10": 58.0, "r²SCAN": 54.1, "PBEsol": 53.1, "LDA": 56.9, "HSE06": 51.1}, {"member": "Ca", "r²SCAN+rVV10": 34.8, "r²SCAN": 30.4, "PBEsol": 30.9, "LDA": 43.9, "HSE06": 25.5}, {"member": "Zn", "r²SCAN+rVV10": 58.4, "r²SCAN": 52.9, "PBEsol": 53.4, "LDA": 59.6, "HSE06": 46.8}], "agreement": {"margin": 2.0, "all methods": {"on_each_member's_sign": {"agree": 3, "disagree": 0}, "on_each_pair's_order": {"agree": 2, "disagree": 1}}, "r²SCAN against r²SCAN+rVV10": {"on_each_member's_sign": {"agree": 3, "disagree": 0}, "on_each_pair's_order": {"agree": 2, "disagree": 0, "too_close_to_tell": 1}, "mean_difference": -4.6, "mean_absolute_difference_as_percent_of_the_mean_size": 9.1, "mean_absolute_difference_in_changes_between_members_as_percent_of_their_mean_size": 6.8}, "PBEsol against r²SCAN+rVV10": {"on_each_member's_sign": {"agree": 3, "disagree": 0}, "on_each_pair's_order": {"agree": 2, "disagree": 0, "too_close_to_tell": 1}, "mean_difference": -4.6, "mean_absolute_difference_as_percent_of_the_mean_size": 9.1, "mean_absolute_difference_in_changes_between_members_as_percent_of_their_mean_size": 4.7}, "LDA against r²SCAN+rVV10": {"on_each_member's_sign": {"agree": 3, "disagree": 0}, "on_each_pair's_order": {"agree": 2, "disagree": 0, "too_close_to_tell": 1}, "mean_difference": 3.07, "mean_absolute_difference_as_percent_of_the_mean_size": 7.5, "mean_absolute_difference_in_changes_between_members_as_percent_of_their_mean_size": 43.2}, "HSE06 against r²SCAN+rVV10": {"on_each_member's_sign": {"agree": 3, "disagree": 0}, "on_each_pair's_order": {"agree": 2, "disagree": 0, "too_close_to_tell": 1}, "mean_difference": -9.27, "mean_absolute_difference_as_percent_of_the_mean_size": 18.4, "mean_absolute_difference_in_changes_between_members_as_percent_of_their_mean_size": 19.9}}}, {"quantity": "the polarisation that reverses by the layered hexagonal structure, in μC/cm²", "methods_and_checks": ["DFT, from structures that the learned potential PET-MAD proposed. Each semilocal functional has its own relaxations, and any other method is a single point on those of r²SCAN+rVV10. The nearest checks against measurements follow, for r²SCAN+rVV10. The polarisation, against the remanent one of AlScN, AlBN, AlYN, AlGdN, GaScN and ZnMgO films: 7% off on 15 values (mark 10%); the changes are 37% off; 6 of 6 go the right way. This met our marks."], "members": [{"member": "Mg", "r²SCAN+rVV10": 117.9, "r²SCAN": 117.8, "PBEsol": 117.5, "LDA": 119.1}, {"member": "Ca", "r²SCAN+rVV10": 107.9, "r²SCAN": 107.8, "PBEsol": 108.1, "LDA": 110.7}, {"member": "Zn", "r²SCAN+rVV10": 122.3, "r²SCAN": 121.1, "PBEsol": 122.3, "LDA": 124.7}], "agreement": {"margin": 0.3, "all methods": {"on_each_member's_sign": {"agree": 3, "disagree": 0}, "on_each_pair's_order": {"agree": 3, "disagree": 0}}, "r²SCAN against r²SCAN+rVV10": {"on_each_member's_sign": {"agree": 3, "disagree": 0}, "on_each_pair's_order": {"agree": 3, "disagree": 0}, "mean_difference": -0.467, "mean_absolute_difference_as_percent_of_the_mean_size": 0.4, "mean_absolute_difference_in_changes_between_members_as_percent_of_their_mean_size": 7.6}, "PBEsol against r²SCAN+rVV10": {"on_each_member's_sign": {"agree": 3, "disagree": 0}, "on_each_pair's_order": {"agree": 3, "disagree": 0}, "mean_difference": -0.0667, "mean_absolute_difference_as_percent_of_the_mean_size": 0.2, "mean_absolute_difference_in_changes_between_members_as_percent_of_their_mean_size": 4.2}, "LDA against r²SCAN+rVV10": {"on_each_member's_sign": {"agree": 3, "disagree": 0}, "on_each_pair's_order": {"agree": 3, "disagree": 0}, "mean_difference": 2.13, "mean_absolute_difference_as_percent_of_the_mean_size": 1.8, "mean_absolute_difference_in_changes_between_members_as_percent_of_their_mean_size": 11.1}}}]}